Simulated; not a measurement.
{"formula": "SrNi(CN)4·5H2O", "space_group": "C2/m", "property": "relaxed structure and formation energy", "method": {"name": "r²SCAN+rVV10", "program": "dft", "known_error": "On molecular and organic crystals with hydrogen in our tests, none with a Hubbard U, it put 14 formation energies 0.1 eV per atom below their measured enthalpies, and made volumes 5% too small, on average. Its competing phases and elements may have used any of our builds. Put on one zero, their energies agreed within 0.13 meV per atom in nine of ten, but about one magnetic run in fifty ended in another state."}, "notes": ["The hull is built from a list of measured and predicted phases of these elements, in the same method. Most of those were relaxed by a learned potential and then loosely by DFT, which in a few left the potential's cell as it was.", "In our tests the cohesive energies of 22 transition metals missed by 0.4 eV per atom on average, and a compound carries its elements' errors in proportion.", "The formation energy leaves out zero-point energy, which matters with so much hydrogen.", "A label such as Ni1 counts that element's sites, in the structure's order.", "Our list of phases has no other structure of this formula, so none was compared.", "The gap in r²SCAN+rVV10 is typically 20 to 30% too narrow, by our tests."], "structure": {"cell": {"a": 10.314, "b": 15.148, "c": 6.833, "beta": 97.12}, "sites": [["Sr", "4g", 0, 0.3716, 0], ["Ni", "2a", 0, 0, 0], ["Ni", "2c", 0, 0, 0.5], ["C", "4g", 0, 0.1208, 0], ["C", "4h", 0, 0.121, 0.5], ["C", "4i", 0.1733, 0, 0.9656], ["C", "4i", 0.173, 0, 0.4743], ["O", "4i", 0.4934, 0, 0.2515], ["O", "8j", 0.1533, 0.3193, 0.3156], ["O", "8j", 0.188, 0.3232, 0.802], ["N", "4g", 0, 0.1975, 0], ["N", "4h", 0, 0.1978, 0.5], ["N", "4i", 0.2845, 0, 0.9509], ["N", "4i", 0.2849, 0, 0.4654], ["H", "4i", 0.4165, 0, 0.3229], ["H", "4i", 0.4297, 0, 0.6495], ["H", "8j", 0.1024, 0.2789, 0.3889], ["H", "8j", 0.1901, 0.3619, 0.4125], ["H", "8j", 0.2157, 0.2641, 0.7692], ["H", "8j", 0.2307, 0.1465, 0.1574]], "relaxed_in": "r²SCAN+rVV10", "before_relaxation": {"source": "a calculated one from the Open Quantum Materials Database", "space_group": "C2/m", "cell": {"a": 10.177, "b": 14.948, "c": 6.849, "beta": 98.65}, "sites": [["Sr", "4g", 0, 0.3731, 0], ["Ni", "2a", 0, 0, 0], ["Ni", "2c", 0, 0, 0.5], ["C", "4g", 0, 0.121, 0], ["C", "4h", 0, 0.1221, 0.5], ["C", "4i", 0.1716, 0, 0.9571], ["C", "4i", 0.1725, 0, 0.4701], ["O", "4i", 0.4914, 0, 0.2539], ["O", "8j", 0.159, 0.3175, 0.3131], ["O", "8j", 0.185, 0.3221, 0.8043], ["N", "4g", 0, 0.1993, 0], ["N", "4h", 0, 0.2007, 0.5], ["N", "4i", 0.2843, 0, 0.938], ["N", "4i", 0.2869, 0, 0.4624], ["H", "4i", 0.4126, 0, 0.3238], ["H", "4i", 0.4293, 0, 0.6433], ["H", "8j", 0.1048, 0.2771, 0.3853], ["H", "8j", 0.1933, 0.3633, 0.4094], ["H", "8j", 0.2071, 0.261, 0.7663], ["H", "8j", 0.2281, 0.1522, 0.1466]]}}, "values": {"formation_energy_eV_per_atom": -0.727, "energy_above_hull_meV_per_atom": 178, "cohesive_energy_eV_per_atom": 4.51, "band_gap_eV": 2.12, "gap_is_direct": true, "least_direct_gap_eV": 2.12, "density_g_per_cm3": 2.13, "volume_Å3_per_atom": 10.59, "magnetic_order": "none", "dimensions_of_bonding": 2, "is_polar": false, "nearest_neighbours_Å": {"O–H": 0.97, "C–N": 1.16, "Ni–C": 1.81, "Sr–O": 2.6}, "neighbours": {"Sr": "6 O (4 at 2.60 and 2 at 2.63 Å) and 3 N (1 at 2.64 and 2 at 2.94 Å)", "Ni1 and Ni2": "4 C at 1.81 to 1.83 Å [NiC₄ square]", "C1, C2, C3 and C4": "1 N at 1.16 Å and 1 Ni at 1.81 to 1.83 Å (N–C–Ni 177 to 180°)", "O1": "2 H at 0.98 Å (107° apart) and 2 Sr at 2.60 Å (Sr–O–Sr 97°)", "O2 and O3": "2 H at 0.97 to 0.98 Å (104 to 105° apart) and 1 Sr at 2.60 to 2.63 Å", "N1": "1 C at 1.16 Å and 1 Sr at 2.64 Å", "N2 and N4": "1 C at 1.16 Å", "N3": "1 C at 1.16 Å and 2 Sr at 2.94 Å", "H1, H2 and H3": "1 O at 0.98 Å, facing 1 N at 1.77 to 1.84 Å (O–H···N 174 to 180°)", "H4": "1 O at 0.97 Å, facing 1 N at 2.26 Å (O–H···N 153°)", "H5": "1 O at 0.97 Å, facing 1 O at 1.99 Å (O–H···O 152°)", "H6": "1 O at 0.97 Å, facing 1 N at 2.60 Å (O–H···N 134°)"}, "shortest_distances_of_other_pairs_Å": {"Ni–Ni": 3.42, "Sr–Sr": 3.89}, "lowest_mixture_of_other_formulas": [{"formula": "NH4CH2O2N", "space_group": "Ibam", "share_of_atoms": 0.44, "formation_energy_eV_per_atom": -0.731, "structure_is_from": "the Materials Project"}, {"formula": "SrCO3", "space_group": "Pnma", "share_of_atoms": 0.2, "formation_energy_eV_per_atom": -2.512, "structure_is_from": "the Materials Project"}, {"formula": "NH3", "space_group": "P2_13", "share_of_atoms": 0.16, "formation_energy_eV_per_atom": -0.365, "structure_is_from": "the Materials Project"}, {"formula": "C3H6N6", "space_group": "P2_1/c", "share_of_atoms": 0.1, "formation_energy_eV_per_atom": -0.23}, {"formula": "C", "share_of_atoms": 0.06}, {"formula": "Ni", "share_of_atoms": 0.04}], "energy_above_that_mixture_meV_per_atom": 178}, "measured": ["Measured at 100 K: a = 10.356 Å, b = 15.272 Å, c = 7.133 Å and β = 98.55° (Inorganic Chemistry, 2003; COD 4312412). The relaxed volume is 5.0% smaller. In the measured cell, the relaxed fractional coordinates put every atom but H within 0.12 Å of its measured place, and every H within 0.33 Å. A measured place of H is often rough, above all where it was found with X-rays, which hardly see H and put it too near the atom that it is bonded to."], "notes_on_the_results": {"notes": ["DFT reaches this structure both by itself and after a learned potential has taken the relaxation's first steps. No distortion of lower symmetry was looked for, except any that an order of spins or orbitals brings, so the crystal may be unstable against one.", "Through its 6 O and 3 N, Sr shares a face with 1 Sr. That count leaves out Ni and C.", "The strongest bonds, judged by their lengths, form layers and separate NiC₄N₄ groups, and the shortest contact between those is N–H at 1.77 Å. Between atoms other than H it is O–N at 2.75 Å.", "The formation energy is relative to fcc Sr (ferromagnetic in r²SCAN+rVV10, unlike the real metal; the moments lower that metal by about 8 meV per Sr atom), ferromagnetic fcc Ni, graphite, O₂ molecules, N₂ molecules and H₂ molecules.", "No moments survive from a start with parallel spins.", "The band gap is direct, at the zone-boundary point k = (0, 1, 0). The valence bands are as high at Γ, to within 0.01 eV. Here k is in the reciprocal axes of the conventional cell."]}, "run_times": {"relaxation_and_ground_state": ["The learned potential PET-OMat, first guess at the structure, which DFT may not use (50 atoms): 15 s on 4 vCPUs (AMD EPYC).", "r²SCAN+rVV10 single point, 2 runs (50 atoms, 24 k-points, spin-polarised): 13 to 14 s each on 16 vCPUs (AMD EPYC).", "r²SCAN+rVV10 relaxation, 5 runs (50 atoms): from 11 s (24 k-points, 2 steps) to 26 s (24 k-points, 10 steps) on 16 vCPUs (AMD EPYC), summing to 91 s.", "r²SCAN+rVV10 single point with band energies, 2 runs (50 atoms, 24 k-points): 8 s (bands at 10 k-points) and 16 s (bands at 50 k-points) on 16 vCPUs (AMD EPYC).", "Together these used 39 vCPU-minutes."]}}